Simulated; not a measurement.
{"formula": "Ca3Ir4Ge13", "space_group": "Pm-3n", "property": "Raman spectrum", "method": {"name": "harmonic modes at Γ, from force constants by perturbation theory in r²SCAN", "program": "The DFT code, with our own scripts for the modes and their symmetries", "known_error": "In our tests on 8 metals, half of 23 measured Raman lines were met within 2.1%, but three were 13 to 15% off; none of those crystals had an imaginary mode at Γ."}, "notes": ["Only a few kinds of bond are examined in naming a mode's motion, so it may also stretch others.", "The lines' areas aren't calculated.", "The k-points can move a metal's low modes far: in our tests a denser mesh raised one by half in one metal, and made a large imaginary one real in another.", "The values leave out spin–orbit coupling."], "caution": "Some of these results are doubtful; see the notes after them.", "values": {"lines_allowed_by_symmetry": 14, "strongest_line_cm-1": null, "strongest_line_percent_of_area": null, "strongest_line_efficiency_1e-9_per_cm_per_sr": null, "total_efficiency_1e-9_per_cm_per_sr": null, "lines": [{"frequency_cm-1": 45, "symmetry": "Eg", "kinetic_energy_and_motion": "Ge 98%"}, {"frequency_cm-1": 57, "symmetry": "T2g", "kinetic_energy_and_motion": "Ir 62%, Ge 38%"}, {"frequency_cm-1": 71, "symmetry": "T2g", "kinetic_energy_and_motion": "Ge 95%"}, {"frequency_cm-1": 77, "symmetry": "Eg", "kinetic_energy_and_motion": "Ge 98%"}, {"frequency_cm-1": 121, "symmetry": "A1g", "kinetic_energy_and_motion": "Ge 100%; stretches Ge–Ge"}, {"frequency_cm-1": 125, "symmetry": "Eg", "kinetic_energy_and_motion": "Ir 82%"}, {"frequency_cm-1": 135, "symmetry": "T2g", "kinetic_energy_and_motion": "Ge 80%"}, {"frequency_cm-1": 149, "symmetry": "Eg", "kinetic_energy_and_motion": "Ca 77%, Ge 16%"}, {"frequency_cm-1": 182, "symmetry": "T2g", "kinetic_energy_and_motion": "Ca 72%, Ge 28%"}, {"frequency_cm-1": 209, "symmetry": "Eg", "kinetic_energy_and_motion": "Ge 90%; stretches Ge–Ge"}, {"frequency_cm-1": 210, "symmetry": "A1g", "kinetic_energy_and_motion": "Ge 100%; stretches Ge–Ge"}, {"frequency_cm-1": 225, "symmetry": "Eg", "kinetic_energy_and_motion": "Ge 84%; stretches Ge–Ge"}, {"frequency_cm-1": 230, "symmetry": "T2g", "kinetic_energy_and_motion": "Ge 79%, Ir 21%; stretches Ir–Ge"}, {"frequency_cm-1": 260, "symmetry": "T2g", "kinetic_energy_and_motion": "Ge 81%, Ca 19%; stretches Ir–Ge"}], "optical_modes_by_where_symmetry_allows_them": {"Raman": "2A1g + 6Eg + 6T2g", "infrared": "9T1u", "neither Raman nor infrared": "A1u + 4A2g + 2A2u + 3Eu + 7T1g + 8T2u"}}, "structure": {"cell": {"a": 9.043}, "sites": [["Ca", "6c", 0.25, 0, 0.5], ["Ir", "8e", 0.25, 0.25, 0.25], ["Ge", "2a", 0, 0, 0], ["Ge", "24k", 0, 0.1418, 0.2948]], "relaxed_in": "r²SCAN", "starting_structure": "a calculated one from the Materials Project"}, "ground_state": {"method": "r²SCAN", "program": "dft", "energy_above_hull_meV_per_atom": 35, "magnetic_order": "none"}, "notes_on_the_results": {"notes": ["In r²SCAN the crystal has no gap, so any laser would be in resonance.", "An imaginary frequency means that in r²SCAN the crystal would distort along that vibration. Moving the atoms along the vibration at 73i cm⁻¹ would lower the space group to P-4m2, R32 or Ama2, or further, depending on how its components are combined.", "An imaginary mode, T2u at 73i cm⁻¹, isn't Raman-active, and so isn't among the lines.", "Its harmonic spectrum, by frozen waves, has a mode of 98i cm⁻¹ at M, so the crystal may distort at 0 K, and all of this is for the undistorted structure."]}, "run_times": {"this_property": ["r²SCAN DFPT Γ-point phonons with their ground state (40 atoms, 128 k-points): 80 min on 32 vCPUs (Intel Xeon)."]}}